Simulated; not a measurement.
{"formula": "BaSn3S4", "space_group": "Cmcm", "property": "relaxed structure and formation energy", "method": {"name": "r²SCAN+rVV10", "program": "dft", "known_error": "On compounds with a large volume per atom in our tests, it missed measured formation enthalpies by 0.06 eV per atom and volumes by 1.7% on average. Its competing phases and elements may have used any of our builds. Put on one zero, their energies agreed within 0.13 meV per atom in nine of ten, but about one magnetic run in fifty ended in another state."}, "notes": ["A learned potential took the relaxation's first steps, and DFT finished it. No distortion of lower symmetry was looked for, except any that an order of spins or orbitals brings, so the crystal may be unstable against one.", "The values with spin–orbit coupling rest on a further run, with no atom moved. All the others leave it out.", "The hull is built from a list of measured and predicted phases of these elements, in the same method. Most of those were relaxed by a learned potential and then loosely by DFT, which in a few left the potential's cell as it was.", "A label such as Sn1 counts that element's sites, in the structure's order.", "The formation energy is relative to bcc Ba, grey Sn and orthorhombic S₈."], "caution": "Some of these results are doubtful; see the notes after them.", "values": {"formation_energy_eV_per_atom": -0.974, "energy_above_hull_meV_per_atom": 60, "cohesive_energy_eV_per_atom": 4.09, "band_gap_eV": 0.25, "gap_is_direct": true, "least_direct_gap_eV": 0.25, "density_g_per_cm3": 4.6, "volume_Å3_per_atom": 28.03, "magnetic_order": "none", "formation_energy_with_spin_orbit_eV_per_atom": -0.967, "band_gap_with_spin_orbit_eV": 0.29, "least_direct_gap_with_spin_orbit_eV": 0.29, "dimensions_of_bonding": 3, "is_polar": false, "nearest_neighbours_Å": {"Sn–S": 2.56, "Ba–S": 3.11}, "neighbours": {"Ba": "6 S (2 at 3.11, 2 at 3.17 and 2 at 3.21 Å) [BaS₆ octahedron, angles 70 to 126°]", "Sn1": "4 S (2 at 2.56 and 2 at 2.88 Å, the nearest two 91° apart) [SnS₄, with angles of 89, 91 and 178°]", "Sn2": "4 S (2 at 2.61 and 2 at 2.95 Å, the nearest two 88° apart) [SnS₄, with angles of 87, 88, 92 and 178°]", "S1": "3 Sn (2 at 2.61 and 1 at 2.88 Å) and 1 Ba at 3.11 Å", "S2": "3 Sn (1 at 2.56 and 2 at 2.95 Å) and 2 Ba at 3.17 and 3.21 Å"}, "shortest_distances_of_other_pairs_Å": {"Ba–Sn": 3.74, "Sn–Sn": 3.74}, "lowest_mixture_of_other_formulas": [{"formula": "BaSn2S3", "space_group": "P2_1/m", "share_of_atoms": 0.75, "formation_energy_eV_per_atom": -1.204, "structure_is_from": "the Materials Project"}, {"formula": "SnS", "space_group": "Pnma", "share_of_atoms": 0.25, "formation_energy_eV_per_atom": -0.522, "structure_is_from": "the Materials Project"}], "energy_above_that_mixture_meV_per_atom": 60}, "structure": {"cell": {"a": 9.304, "b": 8.167, "c": 11.804}, "sites": [["Ba", "4c", 0, 0.1873, 0.25], ["Sn", "4c", 0, 0.7292, 0.25], ["Sn", "8e", 0.2989, 0, 0], ["S", "8f", 0, 0.2778, 0.5061], ["S", "8g", 0.1969, 0.5101, 0.25]], "relaxed_in": "r²SCAN+rVV10", "before_relaxation": {"source": "a calculated one from the Open Quantum Materials Database", "space_group": "Cmcm", "cell": {"a": 9.285, "b": 8.438, "c": 11.959}, "sites": [["Ba", "4c", 0, 0.1974, 0.25], ["Sn", "4c", 0, 0.7227, 0.25], ["Sn", "8e", 0.2993, 0, 0], ["S", "8f", 0, 0.279, 0.506], ["S", "8g", 0.2014, 0.5082, 0.25]]}}, "notes_on_the_results": {"notes": ["With a gap as narrow as this crystal's, r²SCAN+rVV10 can put the wrong valley lowest, as it does in Ge.", "Through its 6 S, Ba shares edges with 5 Sn, and corners with 4 Ba (Ba–S–Ba 152°) and 8 Sn. Through its 4 S, Sn1 shares edges with 1 Ba and 4 Sn, and corners with 4 Ba. Through its 4 S, Sn2 shares edges with 2 Ba and 3 Sn, and corners with 2 Ba and 2 Sn (Sn–S–Sn 176°).", "Another structure of this formula, one from the Materials Project in space group Pm, lies 17 meV per atom below the crystal. That structure has a formation energy of −0.991 eV per atom and 26.4 Å³ per atom, and is listed with 8 atoms in its primitive cell. On its own mesh of k-points, that structure's gap is 1.2 eV in r²SCAN+rVV10.", "No moments survive from a start with parallel spins.", "The band gap is direct, at the zone-boundary point k = (1, 0, 0). Here k is in the reciprocal axes of the conventional cell.", "Spin–orbit coupling changes the gap by at most a third, and on average narrows the direct gaps by under a third of the least one, so the bands are taken not to be inverted by it.", "In r²SCAN+rVV10, a gap as narrow as this crystal's is often half the real one, or less."]}, "run_times": {"relaxation_and_ground_state": ["The learned potential PET-MAD, first guess at the structure, which DFT may not use (16 atoms): 11 s on 4 vCPUs (AMD EPYC).", "r²SCAN+rVV10 single point, 4 runs (16 atoms): from 12 s (32 k-points, light settings) to 18 s (32 k-points, spin-polarised, light settings) on 4 vCPUs (AMD EPYC), summing to 62 s.", "r²SCAN+rVV10 single point (16 atoms, 96 k-points): 12 s on 16 vCPUs (AMD EPYC).", "r²SCAN+rVV10 relaxation (16 atoms, 48 k-points, 6 steps): 14 s on 16 vCPUs (AMD EPYC).", "r²SCAN+rVV10 single point with band energies, 2 runs (16 atoms, 48 k-points): 8 s (bands at 14 k-points) and 17 s (bands at 70 k-points) on 16 vCPUs (AMD EPYC).", "r²SCAN+rVV10+SOC single point with band energies, 2 runs (16 atoms, 32 k-points): 18 s (bands at 9 k-points) and 43 s (with a search for the band edges over many further k-points) on 16 vCPUs (AMD EPYC).", "Together these used 35 vCPU-minutes."]}}